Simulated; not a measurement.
{"series": "Mo(CH2CHCH2)Cp(CO)2* → Mo(cyclo[CCHCHCHCH])(CH2CHCH2)(CO)2* + H* (Cp is cyclopentadienyl, C5H5), on the clean faces of conductors", "what_changes": "the face", "about": "These values are gathered from the members' own records, and the series may have further members that aren't given here. A pair of members is compared in the methods that have both. The methods disagree on it if two put it in opposite orders, each by more than any stated margin, and it's otherwise too close to tell if one is within that margin. Signs are counted likewise. A percentage is null where the mean size is within the margin. Agreement between methods doesn't show that they're right.", "quantities": [{"quantity": "the reaction's energy, in eV", "methods_and_checks": ["Plane-wave PAW DFT. rev-vdW-DF2 made the structures and vibrations, from starts that learned potentials proposed, and r²SCAN+rVV10, optB88-vdW and RPBE are single points on those structures. optB88-vdW is close kin to rev-vdW-DF2, so their agreement shows little, and RPBE has no dispersion, so it binds large fragments too weakly. A star marks what is adsorbed. Each fragment is alone in its cell on a clean face, where a film that grows is crowded and rough. Energies are electronic, with no zero-point energy unless they say so. Against 9 binding energies of H, O and small molecules on Ru, Rh and Ir, derived from measurements, the mean absolute error was 0.33 eV (29% of the mean size) in rev-vdW-DF2, 0.49 (43%) in r²SCAN+rVV10, 0.33 (29%) in optB88-vdW and 0.29 (25%) in RPBE. In rev-vdW-DF2, all of them were too strong. RPBE's error is mostly that of NH₃ and two alkanes, which it binds too weakly or not at all. In rev-vdW-DF2, 7 differences between them of over 0.2 eV (0.61 on average) were 25% off, and 100% had the right sign. So rev-vdW-DF2 missed our pass mark (0.2 eV and 25%, with differences under 50% off and 85% right in sign). Trends between faces are barely tested. No measured case had a halogen, a precursor or a large ligand, or was on Mo or a compound. In all 26 whole reactions that were checked against tabulated enthalpies (of metal halides, carbonyls and RuO₄), all four methods put the way from the gaseous precursor to the film too far uphill, by a mean 1.6 to 1.9 eV a molecule (47% to 57% of the mean size). Their spread doesn't show this error, and how it's shared among the steps is unknown."], "members": [{"member": "Mo(110)", "note": "Mo(cyclo[CCHCHCHCH])(CH2CHCH2)(CO)2* has a ring that lies on the slab, and holds its Mo by only one carbon, so it's well on the way to splitting.", "rev-vdW-DF2": -0.68, "r²SCAN+rVV10": -0.73, "optB88-vdW": -0.69, "RPBE": -0.6}, {"member": "Mo(111)", "rev-vdW-DF2": 0.0, "r²SCAN+rVV10": -0.04, "optB88-vdW": -0.01, "RPBE": -0.02}, {"member": "Mo(321)", "note": "Mo(CH2CHCH2)Cp(CO)2* has a ring that lies on the slab, and holds its Mo by only one carbon, so it's well on the way to splitting. Mo(cyclo[CCHCHCHCH])(CH2CHCH2)(CO)2* has a ring that lies on the slab, and holds its Mo by only one carbon, so it's well on the way to splitting.", "rev-vdW-DF2": -0.91, "r²SCAN+rVV10": -1.13, "optB88-vdW": -0.84, "RPBE": -0.88}], "agreement": {"margin": 0.05, "all methods but RPBE": {"on_each_member's_sign": {"agree": 2, "disagree": 0, "too_close_to_tell": 1}, "on_each_pair's_order": {"agree": 3, "disagree": 0}}, "all methods": {"on_each_member's_sign": {"agree": 2, "disagree": 0, "too_close_to_tell": 1}, "on_each_pair's_order": {"agree": 3, "disagree": 0}}, "r²SCAN+rVV10 against rev-vdW-DF2": {"on_each_member's_sign": {"agree": 2, "disagree": 0, "too_close_to_tell": 1}, "on_each_pair's_order": {"agree": 3, "disagree": 0}, "mean_difference": -0.103, "mean_absolute_difference_as_percent_of_the_mean_size": 19.5, "mean_absolute_difference_in_changes_between_members_as_percent_of_their_mean_size": 19.8}, "optB88-vdW against rev-vdW-DF2": {"on_each_member's_sign": {"agree": 2, "disagree": 0, "too_close_to_tell": 1}, "on_each_pair's_order": {"agree": 3, "disagree": 0}, "mean_difference": 0.0167, "mean_absolute_difference_as_percent_of_the_mean_size": 5.7, "mean_absolute_difference_in_changes_between_members_as_percent_of_their_mean_size": 8.8}, "RPBE against rev-vdW-DF2": {"on_each_member's_sign": {"agree": 2, "disagree": 0, "too_close_to_tell": 1}, "on_each_pair's_order": {"agree": 3, "disagree": 0}, "mean_difference": 0.03, "mean_absolute_difference_as_percent_of_the_mean_size": 8.2, "mean_absolute_difference_in_changes_between_members_as_percent_of_their_mean_size": 11.0}}}, {"quantity": "the barrier, as the rise from the reactants to the highest of them, the top and the products, in eV", "methods_and_checks": ["Plane-wave PAW DFT. rev-vdW-DF2 made the structures and vibrations, from starts that learned potentials proposed, and r²SCAN+rVV10, optB88-vdW and RPBE are single points on those structures. optB88-vdW is close kin to rev-vdW-DF2, so their agreement shows little, and RPBE has no dispersion, so it binds large fragments too weakly. A star marks what is adsorbed. Each fragment is alone in its cell on a clean face, where a film that grows is crowded and rough. Energies are electronic, with no zero-point energy unless they say so. Against 15 barriers of small molecules on Ru, Rh, Ir and NiAl, derived from measurements (three are those of functionals that match molecular beams, one of them RPBE), the mean absolute error was 0.41 eV (46% of the mean size) in rev-vdW-DF2, 0.50 (55%) in r²SCAN+rVV10, 0.35 (39%) in optB88-vdW and 0.16 (18%) in RPBE. On average rev-vdW-DF2 put the 7 from the gas 0.56 eV (77%) too low, the 5 splittings on the surface 0.29 eV (31%) too low and the 3 recombinations 0.28 eV (22%) too high. In rev-vdW-DF2, 29 differences between them of over 0.2 eV (0.87 on average) were 58% off, and 86% had the right sign. So rev-vdW-DF2 missed our pass mark (0.2 eV and 25%, with differences under 50% off and 85% right in sign). RPBE met it. Trends between faces are barely tested. No measured case had a halogen, a precursor or a large ligand, or was on Mo or a silicide. In all 26 whole reactions that were checked against tabulated enthalpies (of metal halides, carbonyls and RuO₄), all four methods put the way from the gaseous precursor to the film too far uphill, by a mean 1.6 to 1.9 eV a molecule (47% to 57% of the mean size). Their spread doesn't show this error, and how it's shared among the steps is unknown."], "members": [{"member": "Mo(110)", "note": "Mo(cyclo[CCHCHCHCH])(CH2CHCH2)(CO)2* has a ring that lies on the slab, and holds its Mo by only one carbon, so it's well on the way to splitting. On PET-MAD the molecule broke as it landed in 19 of 112 tries, so it probably also has a faster way to split than this one.", "rev-vdW-DF2": 0.95, "r²SCAN+rVV10": 1.1, "optB88-vdW": 1.05, "RPBE": 1.28}, {"member": "Mo(111)", "rev-vdW-DF2": 0.69, "r²SCAN+rVV10": 0.74, "optB88-vdW": 0.78, "RPBE": 0.9}, {"member": "Mo(321)", "note": "Mo(CH2CHCH2)Cp(CO)2* has a ring that lies on the slab, and holds its Mo by only one carbon, so it's well on the way to splitting. Mo(cyclo[CCHCHCHCH])(CH2CHCH2)(CO)2* has a ring that lies on the slab, and holds its Mo by only one carbon, so it's well on the way to splitting.", "rev-vdW-DF2": 0.93, "r²SCAN+rVV10": 0.95, "optB88-vdW": 1.02, "RPBE": 0.99}], "agreement": {"margin": 0.05, "all methods but RPBE": {"on_each_member's_sign": {"agree": 3, "disagree": 0}, "on_each_pair's_order": {"agree": 2, "disagree": 0, "too_close_to_tell": 1}}, "all methods": {"on_each_member's_sign": {"agree": 3, "disagree": 0}, "on_each_pair's_order": {"agree": 2, "disagree": 0, "too_close_to_tell": 1}}, "r²SCAN+rVV10 against rev-vdW-DF2": {"on_each_member's_sign": {"agree": 3, "disagree": 0}, "on_each_pair's_order": {"agree": 2, "disagree": 0, "too_close_to_tell": 1}, "mean_difference": 0.0733, "mean_absolute_difference_as_percent_of_the_mean_size": 8.6, "mean_absolute_difference_in_changes_between_members_as_percent_of_their_mean_size": 50.0}, "optB88-vdW against rev-vdW-DF2": {"on_each_member's_sign": {"agree": 3, "disagree": 0}, "on_each_pair's_order": {"agree": 2, "disagree": 0, "too_close_to_tell": 1}, "mean_difference": 0.0933, "mean_absolute_difference_as_percent_of_the_mean_size": 10.9, "mean_absolute_difference_in_changes_between_members_as_percent_of_their_mean_size": 3.8}, "RPBE against rev-vdW-DF2": {"on_each_member's_sign": {"agree": 3, "disagree": 0}, "on_each_pair's_order": {"agree": 2, "disagree": 0, "too_close_to_tell": 1}, "mean_difference": 0.2, "mean_absolute_difference_as_percent_of_the_mean_size": 23.3, "mean_absolute_difference_in_changes_between_members_as_percent_of_their_mean_size": 103.8}}}]}